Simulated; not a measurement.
{"formula": "C16H14CoN2O5", "space_group": "P-1", "property": "refractive index and optical absorption", "method": {"name": "r²SCAN+rVV10 by independent particles, moved to HSE06's gap, without excitons, local fields, phonons or spin–orbit coupling", "program": "dft", "known_error": "We have no test on magnets, and in our tests on 54 other crystals with direct gaps over 1.2 eV, it missed the refractive index measured below the gap by 3% on average."}, "notes": ["The onsets share the error of HSE06's gap. In our tests on 44 magnetic insulators of 3d metals, HSE06 missed the measured gap, mostly an edge of absorption, by 0.7 eV on average, and was usually too wide.", "Coordinates of k are in the reciprocal axes of the conventional cell.", "The remaining notes are on the crystal's structure and ground state.", "Without a U, the gap in r²SCAN+rVV10 of a compound with moments on an open d shell can be several times too narrow.", "r²SCAN+rVV10 can choose the wrong magnetic order, or give one to a crystal that really has none."], "caution": "Some of these results are doubtful; see the notes after them.", "structure": {"cell": {"a": 7.391, "b": 10.174, "c": 10.158, "alpha": 97.11, "beta": 106.31, "gamma": 100.75}, "sites": [["N", "2i", 0.0169, 0.3139, 0.1402], ["N", "2i", 0.3935, 0.3935, 0.2798], ["H", "2i", 0.0176, 0.238, 0.801], ["H", "2i", 0.0875, 0.0955, 0.589], ["H", "2i", 0.1762, 0.0991, 0.9536], ["H", "2i", 0.1688, 0.4094, 0.5323], ["H", "2i", 0.2043, 0.8756, 0.5368], ["H", "2i", 0.2257, 0.8381, 0.9655], ["H", "2i", 0.2612, 0.1265, 0.756], ["H", "2i", 0.3098, 0.4292, 0.9316], ["H", "2i", 0.3272, 0.8352, 0.3346], ["H", "2i", 0.3612, 0.0274, 0.5395], ["H", "2i", 0.3434, 0.6521, 0.6401], ["H", "2i", 0.3875, 0.1146, 0.0589], ["H", "2i", 0.3529, 0.2303, 0.5535], ["H", "2i", 0.4453, 0.6823, 0.0147], ["Co", "2i", 0.2172, 0.1979, 0.2123], ["C", "2i", 0.0218, 0.4533, 0.8343], ["C", "2i", 0.028, 0.9535, 0.7146], ["C", "2i", 0.0687, 0.6872, 0.2201], ["C", "2i", 0.0908, 0.4491, 0.1877], ["C", "2i", 0.1709, 0.0467, 0.6677], ["C", "2i", 0.1701, 0.7291, 0.9304], ["C", "2i", 0.2196, 0.5018, 0.9109], ["C", "2i", 0.2606, 0.7279, 0.2944], ["C", "2i", 0.2929, 0.4919, 0.2631], ["C", "2i", 0.2935, 0.6397, 0.9581], ["C", "2i", 0.295, 0.9706, 0.6054], ["C", "2i", 0.3216, 0.4347, 0.5913], ["C", "2i", 0.3781, 0.6312, 0.3181], ["C", "2i", 0.4184, 0.57, 0.6508], ["C", "2i", 0.4236, 0.3342, 0.605], ["C", "2i", 0.451, 0.9318, 0.7161], ["O", "2i", 0.0079, 0.0082, 0.1729], ["O", "2i", 0.0613, 0.1618, 0.3591], ["O", "2i", 0.2843, 0.1652, 0.0262], ["O", "2i", 0.4226, 0.1147, 0.3265], ["O", "2i", 0.4452, 0.9454, 0.8388]], "relaxed_in": "r²SCAN+rVV10", "starting_structure": "a measured one from the Crystallography Open Database"}, "values": {"refractive_index_at_long_wavelengths": 1.78, "electronic_permittivity": 3.19, "refractive_index_at_589_nm": 1.84, "refractive_index_at_589_nm_by_polarisation": {"at 13° from c": 1.58, "at 13° from b": 1.89, "at 35° from a": 2.01}, "birefringence_at_long_wavelengths": 0.375, "birefringence_at_589_nm": 0.434, "abbe_number": 18, "onset_of_direct_absorption_at_1_per_μm_eV": 3.26, "onset_above_band_gap_eV": 0.03, "onset_of_direct_absorption_at_10_per_μm_eV": 3.34, "direct_absorption_at_589_nm_per_μm": 0, "efficiency_of_an_ideal_solar_cell_0.5_μm_thick_by_direct_absorption_percent": 2.4}, "ground_state": {"method": "r²SCAN+rVV10", "program": "dft", "energy_above_hull_meV_per_atom": 154, "magnetic_order": "antiferromagnetic", "kind_of_order_is_decided_in_this_method": false}, "notes_on_the_results": {"notes": ["Every transition is moved up by 1.63 eV, which makes the least direct gap 3.24 eV, as in HSE06. That is also its band gap, to within 0.02 eV.", "The transition across r²SCAN+rVV10's least direct gap, at the zone-boundary point k = (0, 0.5, 0), is forbidden or nearly so: its Kane energy 2|p|²/m is under 0.01 eV. The first transition at that point whose mean Kane energy is 1 eV or more lies 2.22 eV higher.", "Some polarisation reaches 1 per μm at 3.24 eV, and each has done so by 4.12 eV. But they don't all reach it at once until 4.80 eV.", "Up to 10 eV, the mean ε₂, smoothed by 0.1 eV, has peaks of 0.85 at 3.4 eV, 5.5 at 5.6 eV, 2.2 at 6.8 eV and 2.1 at 8.5 eV.", "The shift exceeds the gap that it corrects, so the strength of the absorption near the edge is uncertain. Where that absorption is strong, the index is uncertain too, even at long wavelengths. In a magnet one shift for all transitions is crude, and those within an ion's own shell, which colour many such crystals, are missing. Local fields would lower the index and the absorption most for light polarised perpendicular to its chains.", "The remaining notes are on the crystal's structure and ground state.", "Its volume ends 6% smaller than in the measured structure from which it began. The calculation leaves out thermal and zero-point expansion.", "The magnetic order is undecided, since the lowest states are too close to rank with confidence."]}, "run_times": {"this_property": ["HSE06 single point with band energies (76 atoms, 12 k-points, bands at 8 k-points, spin-polarised): 2.9 min on 32 vCPUs (AMD EPYC).", "r²SCAN+rVV10 single point with independent-particle optics (76 atoms, 60 k-points, 321 bands, k·p interpolation between the k-points, spin-polarised): 6.9 min on 16 vCPUs (AMD EPYC).", "r²SCAN+rVV10 single point with independent-particle optics (76 atoms, 60 k-points, 1 k-point for the optics, 107 empty bands, spin-polarised): 9.1 min on 16 vCPUs (AMD EPYC).", "Together these used 5.8 vCPU-hours."]}}